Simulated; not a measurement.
{"formula": "Zn3InGaO6", "space_group": "R3m", "property": "point defect", "of": {"defect": "In vacancy"}, "method": {"name": "HSE06 supercell at one k-point, with the atoms held where r²SCAN left them after a search in PBEsol, and corrected for its size", "program": "VASP 6.6.1, with our DFT code for the band gap and the permittivities, and pydefect 0.10.1 for the correction"}, "notes": ["Charges from +3 to −3 were calculated, in a supercell of 99 atoms whose images lie 9.9 Å apart. There, at one mean-value k-point, away from Γ, VASP relaxed 53 defect structures with PBEsol, and then, with r²SCAN, the best at each charge that the defect held. A relaxation stops, often at its first step in the second functional, once it is predicted to gain under 4 meV more in the first or 8 meV in the second, and that gain is counted. One that runs out of steps may have up to 50 meV left. The size correction (after Kumagai and Oba) uses a static permittivity of 9.6 to 11.5 by axis.", "Only the nearest neighbours are listed, so longer bonds may be left out.", "The remaining notes are on the crystal's structure and ground state.", "The gap of an oxide of Zn, Cd, In or tetravalent Sn in r²SCAN is often half the real one."], "caution": "Some of these results are doubtful; see the notes after them.", "structure": {"cell": {"a": 3.288, "c": 41.393}, "sites": [["Zn", "3a", 0, 0, 0], ["Zn", "3a", 0, 0, 0.1243], ["Zn", "3a", 0, 0, 0.5197], ["In", "3a", 0, 0, 0.2599], ["Ga", "3a", 0, 0, 0.3955], ["O", "3a", 0, 0, 0.0624], ["O", "3a", 0, 0, 0.1719], ["O", "3a", 0, 0, 0.3481], ["O", "3a", 0, 0, 0.4431], ["O", "3a", 0, 0, 0.5671], ["O", "3a", 0, 0, 0.9528]], "relaxed_in": "r²SCAN", "starting_structure": "a calculated one from the Materials Project"}, "values": {"host_band_gap_eV": 2.8, "stable_charges": null, "transition_levels": [{"charges": "+2/+1", "above_valence_band_eV": null, "below_conduction_band_eV": null}, {"charges": "+1/0", "above_valence_band_eV": 0.71, "below_conduction_band_eV": 2.08}, {"charges": "0/-2", "above_valence_band_eV": null, "below_conduction_band_eV": null}, {"charges": "-2/-3", "above_valence_band_eV": 1.87, "below_conduction_band_eV": 0.93}]}, "ground_state": {"method": "r²SCAN", "program": "our DFT code", "energy_above_hull_meV_per_atom": 14, "magnetic_order": "none"}, "notes_on_the_results": {"notes": ["VASP then ran HSE06 on seven of the defect's structures and on the perfect cell, with the atoms held. Those are the states that were stable in r²SCAN or might become so, and the hybrid hasn't tested any other charge. The valence-band top is the perfect cell's highest level, moved by r²SCAN's step from its k-point to the true top, and the gap of 2.8 eV is HSE06's by our DFT code.", "A hybrid can put a charge's structures and spins in another order than r²SCAN does, and tends to favour bonds between anions. So any other one that r²SCAN had relaxed was to be repeated too, if by r²SCAN's differences of energy it would come within 0.2 eV of being stable in HSE06, within 0.5 eV at a charge that HSE06 hadn't yet run, or within 0.8 eV where it has more such bonds than r²SCAN's choice. That added three runs, at a charge of +2 and +1. For the charge of +2, another structure lies 0.12 eV below the first one that HSE06 ran, and takes its place. r²SCAN had put it 0.08 eV above its own choice. For the charge of +1, a state with one more such bond and no unpaired electron lies 0.08 eV below the first one that HSE06 ran, and takes its place. r²SCAN had put it 0.33 eV above its own choice.", "The level (+1/0) lies 0.71 eV above the valence-band top and 2.08 eV below the conduction-band bottom. (−2/−3) lies 1.87 eV above the valence-band top and 0.93 eV below the conduction-band bottom.", "At a charge of −3, its 6 nearest O (at first 2.19 Å away) move about 0.25 Å outwards. At a charge of −2, with one unpaired electron and 78% of the atoms' spin on one O, its 6 nearest O (at first 2.19 Å away) move about 0.25 Å outwards. At a charge of 0, with one unpaired electron and 94% of the atoms' spin on two O, one O atom nearby moves 1.0 Å, and then has 1 O at 1.34 Å, while one other O atom moves 1.0 Å. At a charge of +1, one O atom nearby moves 2.0 Å, into the empty site, and then has 2 O at 1.47 to 1.52 Å. At a charge of +2, with one unpaired electron and 76% of the atoms' spin on one O, one O atom nearby moves 2.2 Å, into the empty site, and then has 2 O at 1.48 Å.", "At a charge of +2, HSE06 leaves a force of 1.2 eV/Å, net of any in the perfect cell, on an atom, so that state might gain up to some tenths of an eV by relaxing.", "At a charge of +1 at least one starting structure didn't settle, or rearranged the whole cell, and is left out. At a charge of −1 or above, the vacancy's holes can bond the anions around it in many ways. So further starting structures brought those anions together, or moved one towards the empty site. The most promising new structures, if any, were also relaxed in r²SCAN, and count where it finds them clearly lower. A still lower one isn't ruled out.", "The study in r²SCAN has these doubts, which the hybrid hasn't tested. With the Fermi level at the conduction-band bottom, Ga on In's site and a distant vacancy of Ga together may cost less, so there this vacancy may turn into such a pair.", "HSE06 often makes so wide a gap too narrow, by a few tenths of an eV or, in the widest, by over 2 eV, so levels may lie further from one edge or both than is given, and one just inside the true gap may be missed.", "Separate calculations, on this crystal or similar ones, suggest that, at a charge of +3, +2, −1, −2 or −3, the vacancy may have a lower structure than this search found. So the values that this is estimated to change most aren't given, and others may be off by some tenths of an eV. The other values and notes are for the structures that were found, which may persist behind a barrier that wasn't calculated."], "on_the_method": {"known_error": "This sort of defect wasn't checked systematically, but donors' levels deeper than 0.1 eV were 0.3 eV from measured ones on average, and anion vacancies' 0.5 eV."}}, "run_times": {"this_property": ["Our DFT code, r²SCAN single point (11 atoms, 100 k-points): 7 s on 4 vCPUs (Intel Xeon Platinum 8488C).", "Our DFT code, HSE06 single point with band energies (11 atoms, 100 k-points, bands at 1 k-point): 48 s on 16 vCPUs (AMD EPYC).", "Our DFT code, r²SCAN single point with band energies (11 atoms, 169 k-points, bands at 4 k-points): 10 s on 4 vCPUs (AMD EPYC).", "Our DFT code, r²SCAN DFPT Γ-point phonons, permittivity and Born charges with their ground state (11 atoms, 128 k-points, further k-points of its own for the field's response): 62 s on 16 vCPUs (AMD EPYC).", "pydefect, finite-size charge corrections, 73 runs: 2 to 6 s each on 4 vCPUs, summing to 2.8 min.", "Its runs, timed or not, include those on the perfect crystal, and the semilocal search for the defect's structures."]}}